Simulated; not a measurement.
{"formula": "YHfSn", "space_group": "P4/nmm", "property": "relaxed structure and formation energy", "method": {"name": "r²SCAN", "program": "dft", "known_error": "On alloys and other crystals with few anions or none in our tests, it missed measured formation enthalpies by 0.05 eV per atom and volumes by 1.5% on average. Its competing phases and elements may have used any of our builds. Put on one zero, their energies agreed within 0.13 meV per atom in nine of ten, but about one magnetic run in fifty ended in another state."}, "notes": ["A learned potential took the relaxation's first steps, and DFT finished it. No distortion of lower symmetry was looked for, except any that an order of spins or orbitals brings, so the crystal may be unstable against one.", "The values with spin–orbit coupling rest on a further run, with no atom moved and the spins started along c. All the others leave it out.", "The hull is built from a list of measured and predicted phases of these elements, in the same method. Most of those were relaxed by a learned potential and then loosely by DFT, which in a few left the potential's cell as it was.", "In our tests the cohesive energies of 22 transition metals missed by 0.4 eV per atom on average, and a compound carries its elements' errors in proportion.", "The states at the Fermi level are averaged over about 0.1 eV.", "The formation energy is relative to hcp Y (ferromagnetic in r²SCAN, unlike the real metal; the moments lower that metal by about 40 meV per Y atom), hcp Hf and grey Sn.", "Our list of phases has no other structure of this formula, so none was compared.", "r²SCAN puts grey tin, the reference for Sn, about 0.1 eV per atom too far below white tin, the metal (against the real difference in Mehl et al., arXiv:2010.07168). So a metal's formation energy can be about 0.1 eV too high for each Sn atom, as our fit to measured intermetallics also finds, with a wide scatter. That changes its energy above the hull only where elemental Sn is a competing phase."], "caution": "Some of these results are doubtful; see the notes after them.", "values": {"formation_energy_eV_per_atom": -0.628, "energy_above_hull_meV_per_atom": 17, "cohesive_energy_eV_per_atom": 5.21, "band_gap_eV": 0.0, "states_at_fermi_level_per_eV_per_atom": 0.57, "unenhanced_sommerfeld_coefficient_mJ_per_K2_per_mol_of_atoms": 1.35, "density_g_per_cm3": 8.28, "volume_Å3_per_atom": 25.83, "magnetic_order": "ferromagnetic", "kind_of_order_is_decided_in_this_method": false, "net_moment_μB_per_formula_unit": 0.07, "formation_energy_with_spin_orbit_eV_per_atom": -0.629, "band_gap_with_spin_orbit_eV": 0.0, "dimensions_of_bonding": 3, "is_polar": false, "nearest_neighbours_Å": {"Hf–Sn": 3.07, "Y–Sn": 3.14}, "neighbours": {"Y": "5 Sn (4 at 3.14 and 1 at 3.24 Å) and 4 Hf at 3.52 Å", "Hf": "4 Sn at 3.07 Å, 4 Hf at 3.08 Å and 4 Y at 3.52 Å", "Sn": "4 Hf at 3.07 Å and 5 Y (4 at 3.14 and 1 at 3.24 Å)"}, "lowest_mixture_of_other_formulas": [{"formula": "YHf2Sn", "space_group": "Cmcm", "share_of_atoms": 0.533, "formation_energy_eV_per_atom": -0.522, "structure_is_by_analogy": true}, {"formula": "Y5Sn4", "space_group": "Pnma", "share_of_atoms": 0.36, "formation_energy_eV_per_atom": -0.891, "structure_is_from": "the Materials Project"}, {"formula": "Hf5Sn3", "space_group": "P6_3/mcm", "share_of_atoms": 0.107, "formation_energy_eV_per_atom": -0.433, "structure_is_from": "the Materials Project"}], "energy_above_that_mixture_meV_per_atom": 17}, "structure": {"origin_choice": 2, "cell": {"a": 4.356, "c": 8.166}, "sites": [["Y", "2c", 0.25, 0.25, 0.3383], ["Hf", "2a", 0.75, 0.25, 0], ["Sn", "2c", 0.25, 0.25, 0.7353]], "relaxed_in": "r²SCAN", "before_relaxation": {"source": "a calculated one from the Open Quantum Materials Database", "space_group": "P4/nmm", "origin_choice": 2, "cell": {"a": 4.353, "c": 8.164}, "sites": [["Y", "2c", 0.25, 0.25, 0.3383], ["Hf", "2a", 0.75, 0.25, 0], ["Sn", "2c", 0.25, 0.25, 0.7339]]}}, "notes_on_the_results": {"notes": ["The relaxed crystal is itself among the listed phases, one from OQMD.", "The magnetic order is undecided, since the lowest states are too close to rank with confidence. DFT often gives a metal weak moments that the real one lacks, so this one's may not be real.", "Its states at the Fermi level have no value with spin–orbit coupling, since the ground state and the further runs with it and without it don't all have the same net moment, which may or may not be the coupling's doing."]}, "run_times": {"relaxation_and_ground_state": ["The learned potential PET-MAD, first guess at the structure, which DFT may not use (6 atoms): 13 s on 4 vCPUs (AMD EPYC).", "r²SCAN single point, 10 runs: from 11 s (6 atoms, 300 k-points, spin-polarised, light settings) to 61 s (6 atoms, 294 k-points, spin-polarised, light settings) on 4 vCPUs, summing to 5.0 min.", "r²SCAN single point, 4 runs (12 atoms, spin-polarised, light settings): from 16 s (150 k-points) to 53 s (147 k-points) on 16 vCPUs (AMD EPYC), summing to 2.0 min.", "r²SCAN relaxation (6 atoms, 294 k-points, spin-polarised, 6 steps): 70 s on 4 vCPUs (Intel Xeon Platinum 8375C).", "r²SCAN single point, 4 runs: from 16 s (6 atoms, 576 k-points) to 85 s (12 atoms, 196 k-points, spin-polarised, light settings) on 4 vCPUs (AMD EPYC), summing to 2.4 min.", "r²SCAN single point, 2 runs (12 atoms, 288 k-points, spin-polarised): 23 to 25 s each on 16 vCPUs (AMD EPYC).", "r²SCAN single point with band energies (6 atoms, 576 k-points, bands at 152 k-points, spin-polarised): 54 s on 4 vCPUs (Intel Xeon 6975P-C).", "r²SCAN single point with density of states (6 atoms, 128 k-points, 1,024-point k-mesh for the density of states, spin-polarised): 26 s on 4 vCPUs (Intel Xeon Platinum 8488C).", "r²SCAN+SOC single point with density of states, 2 runs (6 atoms, 128 k-points, 1,024-point k-mesh for the density of states): 2.6 to 3.4 min each on 4 vCPUs (Intel Xeon 6975P-C).", "Together these used 1.8 vCPU-hours."]}}